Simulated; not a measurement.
{"formula": "Pr3Ni4Ge4", "space_group": "Immm", "property": "relaxed structure and formation energy", "method": {"name": "r²SCAN", "program": "our DFT code", "known_error": "On compounds of trivalent lanthanides with 4f in the core in our tests, it missed measured volumes by 1.5% and five formation enthalpies by 0.1 eV per atom on average. Its competing phases and elements may have used one too. Put on one zero, their energies agreed within 0.13 meV per atom in nine of ten, but about one magnetic run in fifty ended in another state."}, "notes": ["A learned potential took the relaxation's first steps, and DFT finished it. No distortion of lower symmetry was looked for, except any that an order of spins or orbitals brings, so the crystal may be unstable against one.", "The hull is built from a list of measured and predicted phases of these elements, in the same method. Most of those were relaxed by a learned potential and then loosely by DFT, which in a few left the potential's cell as it was.", "The states at the Fermi level are averaged over about 0.1 eV.", "A label such as Pr1 counts that element's sites, in the structure's order.", "The formation energy is relative to double hcp Pr, ferromagnetic fcc Ni and diamond Ge.", "The relaxed crystal is itself among the listed phases, one from the Materials Project.", "Pr is calculated as trivalent, with its 4f electrons held in the core, so their moment and levels are left out. Its PAW file is pslibrary's, regenerated with an added f projector that was set by agreement with VASP.", "Holding 4f in the core leaves false steps in formation energy from one lanthanide to the next. The energy above the hull mostly cancels these steps. A frozen 4f shell overstates the lanthanides' contraction. In our r²SCAN tests against measured cells, insulators' volumes were typically 2% too large with Pr or Nd and 1 to 2% too small with Dy to Tm, against 0.5% too large with Y, La or Lu."], "caution": "Some of these results are doubtful; see the notes after them.", "structure": {"cell": {"a": 4.162, "b": 4.184, "c": 23.764}, "sites": [["Pr", "2a", 0, 0, 0], ["Pr", "4j", 0.5, 0, 0.1506], ["Ni", "4i", 0, 0, 0.2484], ["Ni", "4j", 0.5, 0, 0.4006], ["Ge", "4i", 0, 0, 0.4461], ["Ge", "4j", 0.5, 0, 0.3004]], "relaxed_in": "r²SCAN", "before_relaxation": {"source": "a calculated one from the Materials Project", "space_group": "Immm", "cell": {"a": 4.156, "b": 4.177, "c": 23.804}, "sites": [["Pr", "2a", 0, 0, 0], ["Pr", "4j", 0.5, 0, 0.1505], ["Ni", "4i", 0, 0, 0.2485], ["Ni", "4j", 0.5, 0, 0.4009], ["Ge", "4i", 0, 0, 0.4462], ["Ge", "4j", 0.5, 0, 0.3007]]}}, "values": {"formation_energy_eV_per_atom": -0.727, "energy_above_hull_meV_per_atom": 0, "band_gap_eV": 0.0, "states_at_fermi_level_per_eV_per_atom": 0.71, "unenhanced_sommerfeld_coefficient_mJ_per_K2_per_mol_of_atoms": 1.67, "density_g_per_cm3": 7.61, "volume_Å3_per_atom": 18.81, "magnetic_order_without_4f_moments": "none", "dimensions_of_bonding": 3, "is_polar": false, "nearest_neighbours_Å": {"Ni–Ge": 2.35, "Pr–Ge": 3.11, "Pr–Ni": 3.12}, "neighbours": {"Pr1": "4 Ni at 3.16 Å and 8 Ge at 3.22 Å", "Pr2": "6 Ge (2 at 3.11 and 4 at 3.17 Å) and 8 Ni (2 at 3.12, 2 at 3.18 and 4 at 3.19 Å) [1 more Ge at 3.56 Å]", "Ni1": "4 Ge (2 at 2.39 and 2 at 2.42 Å), 4 Ni at 2.95 Å and 4 Pr (2 at 3.12 and 2 at 3.18 Å)", "Ni2": "3 Ge (2 at 2.35 and 1 at 2.38 Å) and 6 Pr (2 at 3.16 and 4 at 3.19 Å)", "Ge1": "2 Ni at 2.35 Å, 1 Ge at 2.56 Å and 6 Pr (2 at 3.11 and 4 at 3.22 Å)", "Ge2": "5 Ni (1 at 2.38, 2 at 2.39 and 2 at 2.42 Å) and 4 Pr at 3.17 Å [1 more Pr at 3.56 Å]"}, "lowest_mixture_of_other_formulas": [{"formula": "PrNiGe", "space_group": "I4_1md", "share_of_atoms": 0.545, "formation_energy_eV_per_atom": -0.746, "structure_is_by_analogy": true}, {"formula": "PrNi2Ge2", "space_group": "I4/mmm", "share_of_atoms": 0.455, "formation_energy_eV_per_atom": -0.701, "structure_is_from": "the Materials Project"}], "energy_above_that_mixture_meV_per_atom": -2}, "notes_on_the_results": {"notes": ["Learned potentials relaxed some other structures of this formula and put them higher, and DFT didn't calculate them, so one may still be lower.", "No lower state came from starting with parallel or opposed spins."]}, "run_times": {"relaxation_and_ground_state": ["The learned potential PET-OMat, first guess at the structure, which DFT may not use (11 atoms): 7 s on 4 vCPUs (Intel Xeon).", "Our DFT code, r²SCAN single point, 12 runs: from 13 s (11 atoms, 144 k-points, light settings) to 1.7 min (22 atoms, 100 k-points, spin-polarised, light settings) on 4 vCPUs, summing to 9.2 min.", "Our DFT code, r²SCAN relaxation (11 atoms, 200 k-points, 5 steps): 23 s on 4 vCPUs (Intel Xeon Gold 6455B).", "Our DFT code, r²SCAN single point with band energies (11 atoms, 240 k-points, bands at 186 k-points): 47 s on 4 vCPUs (Intel Xeon 6975P-C).", "Together these used 42 vCPU-minutes."]}}